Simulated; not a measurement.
{"formula": "KPO2NH", "space_group": "R-3", "property": "surface energy and band edges", "of": {"face": "(0 0 0 1)", "termination": "H (out of KH), with O at 0.30 Å, N at 0.94 Å, P at 1.30 Å, K (out of KH) at 1.90 Å and O at 2.60 Å beneath it as cut"}, "method": {"name": "r²SCAN on a slab, with HSE06 for the band edges that are marked so", "program": "dft", "known_error": "In our tests on ten faces, ionisation energies were on average 0.4 eV off in HSE06 and 0.8 in r²SCAN, and up to 1.1 and 1.7 too low (MgO), and seven faces' affinities 0.3 and 0.4 eV off on average, and up to 0.9 and 1.2; the surface energy is untested."}, "notes": ["The band edges are the crystal's own, and leave out the face's states in the gap.", "The cut isn't flat, but goes round some atoms.", "The slab is bare and stoichiometric. A learned potential (PET-OMat) chose its cut and starting positions, from which r²SCAN relaxed it, with its middle held. A reconstruction may have been missed.", "The remaining notes are on the crystal's structure and ground state.", "The gap in r²SCAN is typically 20 to 30% too narrow, by our tests."], "caution": "Some of these results are doubtful; see the notes after them.", "values": {"surface_energy_J_per_m2": 0.31, "ionisation_energy_eV": 6.97, "electron_affinity_eV": 0.89, "ionisation_energy_hse06_eV": 7.75, "electron_affinity_hse06_eV": 0.61, "gap_at_face_eV": 5.18, "filled_surface_states_above_valence_top_eV": 0.44, "empty_surface_states_below_conduction_bottom_eV": 0.45, "tensile_surface_stress_averaged_over_directions_N_per_m": 0.4, "outer_atoms_move_out_from_slab_middle_A": {"H": 0.01}}, "structure": {"cell": {"a": 12.641, "c": 10.174}, "sites": [["K", "18f", 0.0376, 0.2636, 0.0902], ["P", "18f", 0.0229, 0.1472, 0.6976], ["O", "18f", 0.029, 0.1749, 0.8411], ["O", "18f", 0.0392, 0.2437, 0.6], ["N", "18f", 0.0211, 0.1332, 0.3379], ["H", "18f", 0.0284, 0.1696, 0.43]], "relaxed_in": "r²SCAN", "starting_structure": "a calculated one from the Materials Project", "slab": {"atoms": 216, "thickness_A": 20.3, "surface_cell": {"a": 12.64, "b": 12.64, "gamma": 60.0}}}, "ground_state": {"method": "r²SCAN", "program": "dft", "energy_above_hull_meV_per_atom": 0, "magnetic_order": "none"}, "notes_on_the_results": {"notes": ["The lowest of the face's empty states lies only 1.35 eV under the vacuum level, and so may reach well outside the face.", "The gap is wider than any in our tests, so the band edges may be off by more than in those.", "The cut breaks 13.0 K–O (2.75 to 2.88 Å) bonds per nm², besides 4.3 K–N (3.31 Å) contacts and 8.7 H···O (1.94 Å) hydrogen bonds, for the two new faces together."]}, "run_times": {"this_property": ["The learned potential PET-OMat, first guess at the structure, which DFT may not use (36 atoms): 10 s on 4 vCPUs (Intel Xeon).", "The learned potential PET-OMat, screening and relaxations of candidate slabs, 4 runs: from 2.1 min (at most 128 atoms, 1 face) to 8.8 min (at most 200 atoms, 6 faces) on 16 vCPUs, summing to 20 min.", "r²SCAN relaxation in a fixed cell, 7 runs (4 k-points, cell with vacuum): from 19 s (72 atoms, 5 steps) to 84 s (216 atoms, 5 steps) on 16 vCPUs (Intel Xeon), summing to 6.2 min.", "r²SCAN single point, 11 runs (cell with vacuum): from 11 s (72 atoms, 4 k-points) to 75 s (216 atoms, 4 k-points) on 16 vCPUs (Intel Xeon), summing to 6.3 min.", "r²SCAN single point, 3 runs (36 atoms): from 12 s (32 k-points) to 20 s (36 k-points) on 4 vCPUs, summing to 47 s.", "r²SCAN single point (72 atoms, 9 k-points, cell with vacuum): 14 s on 16 vCPUs (AMD EPYC).", "r²SCAN single point with band energies, 4 runs (cell with vacuum): from 64 s (108 atoms, 9 k-points, bands at 17 k-points) to 2.3 min (108 atoms, 9 k-points, bands at 20 k-points) on 16 vCPUs, summing to 6.8 min.", "r²SCAN single point with band energies (36 atoms, 3×3×3 k-mesh, bands at 1 k-point): 12 s on 4 vCPUs (Intel Xeon).", "HSE06 single point with band energies (36 atoms, 3×3×3 k-mesh, bands at 1 k-point): 22 s on 16 vCPUs (AMD EPYC).", "HSE06 single point, 4 runs (cell with vacuum): from 38 s (72 atoms, 4 k-points) to 1.8 min (144 atoms, 1 k-point) on 16 vCPUs, summing to 4.9 min.", "r²SCAN relaxation in a fixed cell (72 atoms, 4 k-points, cell with vacuum, 6 steps): 4 s on one H100 GPU.", "Together these used 12 vCPU-hours and 4 s of an H100.", "These runs were for 4 cuts of its faces together."]}}